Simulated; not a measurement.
{"formula": "CaY5Rh6", "space_group": "Immm", "property": "Bader charges", "method": {"name": "r²SCAN, with Bader's analysis of the density", "program": "our DFT code", "known_error": "In our tests on over 100 crystals, our DFT code's and VASP's mean charges of an element differed by 0.01 e in the median, and by about 0.3 e at most, in perchlorates, where our DFT code's match a calculation with all the electrons."}, "notes": ["A Bader charge is not an oxidation state: in a salt it's usually smaller, and in an alloy it also counts how the atoms share the space.", "Our own script averages the atoms' charges, and gives any maximum of the density on a bond between two like atoms of a non-metal or metalloid to those atoms.", "Electrons between the atoms, as in an electride, count as an atom's unless the density has a maximum there."], "values": {"mean_charges_e": {"Ca": 1.28, "Y": 1.61, "Rh": -1.55}, "mean_basin_volumes_Å3": {"Ca": 12.5, "Y": 14.5, "Rh": 25.5}}, "structure": {"cell": {"a": 4.831, "b": 6.82, "c": 14.447}, "sites": [["Ca", "2a", 0, 0, 0], ["Y", "2d", 0.5, 0, 0.5], ["Y", "4i", 0, 0, 0.3319], ["Y", "4j", 0.5, 0, 0.1626], ["Rh", "4h", 0, 0.2398, 0.5], ["Rh", "8l", 0, 0.255, 0.1699]], "relaxed_in": "r²SCAN", "starting_structure": "a calculated one from the Alexandria database"}, "ground_state": {"method": "r²SCAN", "program": "our DFT code", "energy_above_hull_meV_per_atom": 0, "magnetic_order": "none"}, "run_times": {"this_property": ["Our DFT code, r²SCAN single point with Bader charges (12 atoms, 432 k-points): 12 s on 16 vCPUs (AMD EPYC)."]}}